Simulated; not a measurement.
{"film": "amorphous In–Ga–Zn oxide (In:Ga:Zn = 1:3:6)", "defect": "one H in an oxygen vacancy", "series": "Single H atoms in oxygen vacancies in amorphous In–Ga–Zn oxide (In:Ga:Zn = 1:3:6), from site to site", "method": "Plane-wave PAW DFT in our DFT code, at the one k-point (¼, ¼, ¼) and at the film's own fixed lattice. r²SCAN found the structures, with the middle of a smooth cutoff at 330 eV in the searches and then at 540 eV. HSE06, DD-PBE0 and HISS are single points at those structures, at 510 eV. DD-PBE0 has 1/ε∞ = 0.288 of exact exchange, by the film's calculated ε∞, and HISS is a double range-separated hybrid. An even number of electrons was relaxed without spin, and then tested for a lower magnetic state in r²SCAN, but in the hybrids only at saddles with a narrow gap. \"HSE06, relaxed\" is no single point, but has each structure converged again in HSE06. At each charge DFT relaxed starting structures about the site, and for a full shell that stayed there a learned potential proposed more. The lowest form at the site was taken, which needn't be the lowest in the cell. Where hops were searched, it then settled, step by step, into any lower minimum that it reaches with its electrons kept, either over less than 0.2 eV or, if that minimum is no hop away, by a way no higher than its lowest hop. Values are for the settled form unless they say otherwise. Only forms with the H on metal were searched, and a hydroxyl beside trapped electrons may lie lower. Further electrons count as the defect's if a metal within 4.2 Å of the H has a good share of them, so their trap may be a new bond beside it. Some starts at −1 moved metals or an O by 1 to 3 Å to make room for one, and how fast such a form arises is unknown. The learned potential followed up only the first round of those starts, and only where that gave a new or lower form. A formation energy has the Fermi level at the conduction edge, counts O from ½O₂ and H from ½H₂ at rest, and has Kumagai and Oba's correction for a charge's images. A level (q/q′) is the Fermi level at which those charges tie. Levels are counted from the same method's conduction edge in the perfect cell, with its atoms at rest, so a negative one is in the gap and a positive one in the band. That edge is at Γ, from a 2×2×2 mesh. Electrons that spread over more than a quarter of the atoms are the band's, and give no value. Atoms' shares and charges, lengths and harmonic wavenumbers are r²SCAN's. A free energy adds the ideal gas and three modes for each atom that comes or goes, and no other change in the film's vibrations or edges. To see whether the glass itself had relaxed, each full shell's form was undone, with any missing O put back in the best of up to 25 holes. A form one hop away wasn't, and may include such a gain. It's the end of one of the lowest few hops, and others may end lower. In, Ga and Zn count as bonded to O within 2.65, 2.35 and 2.5 Å, and to H within 2.45, 2.2 and 2.25. A bond to O is broken or made if it passes that by 0.15 Å on both sides. Coordinates are in Å from the O, the vacant site, the H or the middle of two H.", "film's_making": "The film is modelled by 8 cubic, periodic and stoichiometric cells of 154 atoms, with no surface and no hydrogen of their own. A learned potential cooled each from a melt, at 10 K/ps from 1,900 to 700 K, at no pressure. r²SCAN relaxed the cells to zero pressure, though a cube keeps a shear stress of about 1 GPa, and aged them: it put a vacancy (neutral, and +2) or a proton at each O, or a hydride beside each metal atom, relaxed, undid that and relaxed again, and kept any form that was over 0.04 eV lower with no O–O or metal–metal bond. A wider search can still find lower ones. A sputtered or ALD film isn't made so, and its structure may differ.", "known_errors": "At 34 sites r²SCAN's search was repeated with twice the effort and another seed. Of their 60 forms, 49 kept their energy within 0.05 eV. Seven came out lower, by up to 0.4 eV (about 30% of r²SCAN's gap), and four higher, by up to 0.75. Forms in five compositions were relaxed again in cells eight times as large, in r²SCAN at the lower cutoff and with no new search. Some bare vacancies then gave their electrons to the band, and fell by 0.4 to 1.5 eV (30% of r²SCAN's gap or more), so the small cell can hold forms that a film wouldn't. They were all three neutral ones whose filled level lay within 0.3 eV of the conduction edge, three of 13 from there to 0.7, and seven of nine at +1 within 0.6, but none of 13 deeper forms. With electrons kept at the defect, 39 levels moved by 0.05 eV (root mean square; 4% of that gap), and 81 formation energies by 0.06, but 20 others, in which more than five atoms move over 0.5 Å, by 0.18 (15%). At the same structures, 16 r²SCAN levels differed in VASP by 0.04 eV, and 40 formation energies by 0.07 (root mean squares; 3 and 5% of the gap). From each method's conduction edge, 29 levels lay on average 0.57 eV higher in r²SCAN than in the RPA with G₀W₀'s edge, and 0.40 higher in HSE06 (19 and 14% of G₀W₀'s gap). DD-PBE0's and HISS's differed from the RPA's by 2 and 5% of it (root mean squares), though their gaps are 17% wider. Those tests were made before starts that rearrange the film were added at −1. With about twice the starts, that form's energy then stayed within 0.05 eV at 11 of 16 sites, fell at two, by up to 0.7 eV (about half of r²SCAN's gap), and rose at three, by up to 0.5. In cells eight times as large, 20 forms with two electrons trapped beside one H were relaxed again too. Five of the nine whose filled level lay over r²SCAN's conduction edge or within 0.3 eV of it gave them to the band, but none of 11 deeper ones. With their electrons kept, their levels moved by 0.05 eV (root mean square; 3% of r²SCAN's gap). ", "lab_check": "We found no measured thermodynamic level or formation energy of this defect in an amorphous film, so those and their trends with composition are unchecked. In crystalline ZnO, r²SCAN makes H on an O site a shallow donor, as is observed. Five of hydrogen's harmonic wavenumbers in crystalline ZnO and In₂O₃ were 5.3% from measured ones in r²SCAN (root mean square, with the stretches' anharmonicity taken out), which just misses our bar of 5%. This defect's two were 8% low and 5% high. HSE06's gap of amorphous InGaZnO₄ is 21% under measured ones, and DD-PBE0's and HISS's are 8 to 9% over.", "cell": {"atoms": "In7 Ga21 Zn42 O84", "side_Å": 12.47, "film's_density_g/cm³": 5.44}, "site": "cell 4, site 108 (InGa2Zn), an O that was chosen at random, apart from its cell's others", "that_O_in_the_perfect_film": {"its_metals_(and_how_many_O_each_has)": "Ga at 1.87 Å (4 O), Ga at 1.92 Å (4 O), Zn at 2.02 Å (4 O), In at 2.42 Å (6 O)", "Bader_charge_e": -1.32, "electron's_potential_energy_over_the_mean_at_O_eV": -0.68, "atoms_within_3.5_Å_xyz": "O 0.00 0.00 0.00; Ga 0.70 -1.73 -0.17; Ga 0.18 0.80 -1.74; Zn -2.00 0.13 0.26; In 1.04 1.76 1.30; O 0.48 2.44 -1.04; O -0.05 -2.29 -1.75; O -0.27 -2.70 1.09; O 2.69 1.12 0.31; O -1.28 0.17 -2.78; O -2.57 -1.56 -0.60; O -2.42 1.72 -0.83; O 2.54 -1.68 -0.50; Ga -1.64 -1.56 -2.22; O 0.55 0.86 3.08; O -2.50 0.69 1.97; O 1.39 0.20 -2.94; Zn -1.21 0.22 3.27"}, "cell's_gap_eV": {"r²SCAN": 1.55, "HSE06": 2.72, "DD-PBE0": 3.8, "HISS": 3.62, "HSE06, relaxed": 2.79}, "calculated_static_permittivity_in_the_correction": 11.7, "charges": [{"charge": "+1", "starting_structures": "28", "hydrogen_is": "H on metal", "hydrogen": [{"nearest_O_Å": 2.687, "its_metals": "Ga at 1.66 Å (3 O), Zn at 1.82 Å (3 O)", "Bader_charge_e": -0.46}], "from_the_chosen_site_Å": 0.28, "film's_change": {"furthest_move": "Ga by 2.11 Å", "move_over_0.5_Å": "1 Ga, 1 Zn, 3 O and 1 In", "bonds_broken": "2 In–O, 1 Ga–O and 2 Zn–O", "bonds_made": "1 In–O, 2 Ga–O and 3 Zn–O"}, "atoms_within_3.5_Å_xyz": "H 0.00 0.00 0.00; Ga 0.64 -1.49 -0.38; Zn -1.79 0.31 0.07; O -0.31 -2.53 0.86; In 1.33 2.09 1.30; O -0.04 -2.07 -1.98; O 0.94 2.59 -0.91; O -2.48 -1.32 -0.83; O 2.75 0.99 0.22; O 2.46 -1.64 -0.67; O -2.32 0.89 1.79; O -2.24 1.85 -1.00; Ga 2.31 1.51 -1.54; Ga -1.57 -1.25 -2.49; O 0.70 1.13 3.00; Zn -1.06 0.44 3.14; O 1.76 0.36 -2.85", "H's_wavenumbers_cm⁻¹": [1514, 962, 634], "formation_energy_eV": {"r²SCAN": 3.55, "HSE06": 3.64, "DD-PBE0": 4.12, "HISS": 4.21, "HSE06, relaxed": 3.7}, "of_which_the_images'_correction_in_r²SCAN_eV": 0.08, "a_lower_form_one_hop_away": {"hop": "from H on metal to a hydroxyl", "barrier_in_r²SCAN_eV": 1.14, "formation_energy_eV": {"r²SCAN": 3.46, "HSE06": 3.51, "DD-PBE0": 4.04, "HISS": 4.31, "HSE06, relaxed": 3.57}}, "to_add_for_a_free_energy_eV": {"note": "Those two gases can't be in equilibrium together. In H₂, water sets a far lower potential for O, which wasn't calculated."}}, {"charge": "0", "starting_structures": "12, of which 2 gave electrons to the conduction band", "hydrogen_is": "H on metal", "hydrogen": [{"nearest_O_Å": 2.165, "its_metals": "Ga at 1.56 Å (3 O), Zn at 1.98 Å (4 O)", "Bader_charge_e": -0.43}], "trapped_electrons": {"of_the_highest_filled_level": "Ga with 3 O has 24% (and gains 0.47 e), Zn with 4 O has 8% (and gains 0.13 e)", "closest_of_those_metals": "Ga–Zn at 2.87 Å, against 3.11 in the perfect film"}, "from_the_chosen_site_Å": 0.51, "film's_change": {"furthest_move": "O by 1.31 Å", "move_over_0.5_Å": "3 O, 1 Ga, 2 Zn and 1 In", "bonds_broken": "2 In–O, 2 Ga–O and 4 Zn–O", "bonds_made": "1 In–O, 1 Ga–O and 2 Zn–O"}, "trapped_electrons'_Kohn–Sham_level_eV": {"r²SCAN": 0.05, "HSE06": -0.44, "DD-PBE0": -1.36, "HISS": -0.94, "HSE06, relaxed": -0.6}, "formation_energy_eV": {"r²SCAN": 4.99, "HSE06": 4.9, "DD-PBE0": 4.96, "HISS": 5.18, "HSE06, relaxed": 4.91}}, {"charge": "−1", "starting_structures": "120, of which 43 gave electrons to the conduction band, 4 went to another place or bonding, 13 were passed over, as undoing such a form left the glass itself lower and 1 trapped their charge elsewhere in the film", "hydrogen_is": "H on metal", "hydrogen": [{"nearest_O_Å": 2.493, "its_metals": "Zn at 1.67 Å (3 O), Ga at 1.88 Å (3 O)", "Bader_charge_e": -0.45}], "trapped_electrons": {"of_the_highest_filled_level": "Ga with 3 O has 11% (and gains 0.56 e), Ga with 3 O has 10% (and gains 0.54 e), Zn with 3 O has 9% (and gains 0.27 e)", "closest_of_those_metals": "Ga–Ga at 2.60 Å, against 3.02 in the perfect film"}, "from_the_chosen_site_Å": 2.42, "film's_change": {"furthest_move": "Zn by 0.76 Å", "move_over_0.5_Å": "2 Zn and 2 O", "bonds_broken": "2 In–O, 1 Ga–O and 2 Zn–O", "bonds_made": "1 In–O and 1 Zn–O"}, "atoms_within_3.5_Å_xyz": "H 0.00 0.00 0.00; Zn 1.48 0.56 -0.54; Ga -0.85 -0.48 -1.61; O 1.04 -0.70 -2.16; O -1.89 -1.66 -0.53; O -0.99 2.14 1.54; O 0.89 2.26 -1.45; In -0.38 3.15 -0.14; O 3.00 1.38 0.41; O 3.01 -1.44 0.13; Zn -0.88 -3.27 -0.16; Zn -2.67 1.30 1.70; Zn -2.78 -1.66 1.28", "H's_wavenumbers_cm⁻¹": [1439, 924, 616], "trapped_electrons'_Kohn–Sham_level_eV": {"r²SCAN": -0.94, "HSE06": -1.75, "DD-PBE0": -2.74, "HISS": -2.43, "HSE06, relaxed": -1.67}, "formation_energy_eV": {"r²SCAN": 4.92, "HSE06": 4.5, "DD-PBE0": 4.12, "HISS": 4.51, "HSE06, relaxed": 4.45}, "of_which_the_images'_correction_in_r²SCAN_eV": 0.11, "to_add_for_a_free_energy_eV": {"for its H, against 0.05 bar of H₂": {"100 °C": 0.3}, "note": "Those two gases can't be in equilibrium together. In H₂, water sets a far lower potential for O, which wasn't calculated."}}], "level_(+1/−1)_from_the_conduction_edge_eV": {"r²SCAN": 0.68, "HSE06": 0.43, "DD-PBE0": 0.0, "HISS": 0.15, "HSE06, relaxed": 0.37}, "that_level_with_the_lower_forms_one_hop_away_eV": {"r²SCAN": 0.73, "HSE06": 0.49, "DD-PBE0": 0.04, "HISS": 0.1, "HSE06, relaxed": 0.44}, "stable_charge_at_the_conduction_edge,_before_any_hop": {"r²SCAN": "+1", "HSE06": "+1", "DD-PBE0": "−1", "HISS": "+1", "HSE06, relaxed": "+1"}, "those_methods_agree_on_it": false, "notes": ["At charge +1, the film doesn't go back once the defect is undone, but in r²SCAN stays 0.06 eV over where it began.", "At charge 0, in r²SCAN, HSE06 and relaxed HSE06, the highest filled level lies over the conduction edge or within 0.6 eV of it, so in a larger cell the band may take its electrons.", "In DD-PBE0, the other charge is the stable one after that hop."], "note_on_the_runs": "A run of rough relaxations has up to four, with the time of all and the steps of the longest.", "run_times": ["rough r²SCAN relaxations of a search, in our DFT code, 22 runs (154 atoms): 46 to 883 s each on 8 vCPUs (AMD EPYC, Intel Xeon).", "relaxations with a learned potential, and not DFT, 2 runs (154 atoms): 7 to 9 s each on one shared H100.", "rough r²SCAN relaxations of a search, in our DFT code, 64 runs (154 atoms): 90 to 2,121 s each on 4 vCPUs (AMD EPYC, AMD EPYC 9755, Intel Xeon).", "r²SCAN relaxation and single point, in our DFT code, 6 runs (154 atoms): 148 to 970 s each on 8 vCPUs (AMD EPYC, AMD EPYC 9755).", "single points in HSE06, DD-PBE0, HISS, with the search for lower states, in our DFT code (154 atoms): 548 s on 16 vCPUs (AMD EPYC).", "HSE06 relaxation and single point, in our DFT code (154 atoms): 1,014 s on 16 vCPUs (Intel Xeon).", "single points in HSE06, DD-PBE0, HISS, with the search for lower states, in our DFT code, 2 runs (154 atoms): 45 to 49 s each on one H200.", "HSE06 relaxation and single point, in our DFT code, 2 runs (154 atoms): 18 to 23 s each on one H200.", "r²SCAN force constants by finite differences, in our DFT code, 3 runs (154 atoms): 195 to 270 s each on 8 vCPUs (AMD EPYC, AMD EPYC 9755).", "single points in HSE06, DD-PBE0, HISS, with the search for lower states, in our DFT code, 2 runs (154 atoms): 56 to 161 s each on one H100.", "HSE06 relaxation and single point, in our DFT code, 2 runs (154 atoms): 36 to 58 s each on one H100.", "the molecule O₂ in each method, in our DFT code (2 atoms): 270 s on 8 vCPUs (AMD EPYC).", "the molecule H₂ in each method, in our DFT code (2 atoms): 46 s on one H200.", "r²SCAN relaxation and single point, in our DFT code (154 atoms): 20 s on one H200.", "single points in r²SCAN, HSE06, DD-PBE0, HISS, with the search for lower states, in our DFT code (154 atoms): 100 s on one H200.", "single points in HSE06, with the search for lower states, in our DFT code (154 atoms): 30 s on one H200."]}